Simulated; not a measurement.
{"formula": "SrRuO4", "space_group": "I4_1/a", "property": "electric field gradients and quadrupole couplings", "method": {"name": "r²SCAN", "program": "our DFT code", "known_error": "In our tests on 74 crystals, none a known magnet or with a U, 83 quadrupole couplings lay typically 10% from the measured ones, but small ones can be far off, and in four salts with nearly degenerate d orbitals Fe's Mössbauer splittings were mostly 1.6 to 3 times too large."}, "notes": ["The gradients are for atoms at rest. Vzz is the tensor's principal value of largest size. A coupling is the size of eQVzz/h, for the isotope's tabulated quadrupole moment Q (Stone, IAEA, INDC(NDS)-0833, 2021).", "The gradients are those of the magnetic state, whose order, uneven filling of the orbitals or slight distortion can give a site a gradient or an asymmetry that the structure's symmetry forbids. Where it makes a site's atoms differ, the largest is given. An NQR line leaves out the hyperfine field of that order, which would split it.", "The remaining notes are on the crystal's structure and ground state.", "r²SCAN can choose the wrong magnetic order, or give one to a crystal that really has none."], "caution": "The crystal's structure or ground state is in some doubt; see the notes after the results.", "values": {"sites": {"Sr": {"Vzz_1e21_V_per_m2": -2.13, "asymmetry": 0.0, "isotope": "87Sr", "quadrupole_coupling_size_MHz": 15.7, "highest_NQR_line_MHz": 2.61}, "Ru": {"Vzz_1e21_V_per_m2": 4.96, "asymmetry": 0.0, "isotope": "101Ru", "quadrupole_coupling_size_MHz": 55.1, "highest_NQR_line_MHz": 16.5}, "O": {"Vzz_1e21_V_per_m2": 10.0, "asymmetry": 0.11, "Vzz_axis": "towards a neighbouring Ru", "isotope": "17O", "quadrupole_coupling_size_MHz": 6.21, "highest_NQR_line_MHz": 1.86}}}, "structure": {"origin_choice": 2, "cell": {"a": 5.379, "c": 12.096}, "sites": [["Sr", "4a", 0, 0.25, 0.125], ["Ru", "4b", 0, 0.25, 0.625], ["O", "16f", 0.1368, 0.0102, 0.7052]], "relaxed_in": "r²SCAN", "starting_structure": "a calculated one from the Open Quantum Materials Database"}, "ground_state": {"method": "r²SCAN", "program": "our DFT code", "energy_above_hull_meV_per_atom": 0, "magnetic_order": "antiferromagnetic"}, "notes_on_the_results": {"notes": ["By Löwdin's projections, O's p orbital along the axis of Vzz holds 1.41 electrons, and the two across it 1.69 each on average. These counts move charge from anions to cations, so they compare only between sites with like neighbours, and to about 0.03 electron. They can explain a change of tens of percent in a gradient, but no smaller one.", "The remaining notes are on the crystal's structure and ground state.", "An estimate puts this formula's other structure higher. It rests on a stored DFT result in VASP's r²SCAN, shifted by a fit to the scale of our DFT code's r²SCAN. Only the shift depends on a structure that a learned potential relaxed.", "Without a U, the gap in r²SCAN of a compound with moments on an open d shell can be several times too narrow.", "The ground state leaves out spin–orbit coupling, which is strong on Ru, and can change or remove the moments, and with them the order and any gap."]}, "run_times": {"this_property": ["Our DFT code, r²SCAN single point with electric field gradients (24 atoms, 128 k-points, spin-polarised): 30 s on 16 vCPUs (AMD EPYC).", "Our DFT code, r²SCAN single point (24 atoms, 128 k-points, spin-polarised): 59 s on 16 vCPUs (Intel Xeon).", "Together these used 24 vCPU-minutes."]}}